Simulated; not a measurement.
{"formula": "C14H14Cl2N2O4Zn", "space_group": "C2/c", "property": "refractive index and optical absorption", "method": {"name": "r²SCAN+rVV10 by independent particles, moved to HSE06's gap, without excitons, local fields, phonons or spin–orbit coupling", "program": "dft", "known_error": "In our tests on three crystals of molecules or rare-gas atoms the refractive index was 6 to 9% too high, partly because their relaxed cells are denser than the measured ones."}, "notes": ["Local fields, which are strong in a molecule or a molecular ion, would lower the index most along its bonds, and can halve the birefringence, though they hardly changed a carbonate's.", "The onsets rest on HSE06's gap, which is too narrow in such crystals, and leave out excitons, which lower a real edge and so take back much of that error, or reverse it. In our two tests, that gap lay 0.3 and 0.4 eV above the measured edge of absorption.", "The remaining notes are on the crystal's structure and ground state.", "In a crystal of molecules, the gap in r²SCAN+rVV10 was typically 35 to 45% narrower than by G₀W₀ in our tests."], "structure": {"cell": {"a": 30.476, "b": 4.667, "c": 11.316, "beta": 97.67}, "sites": [["N", "8f", 0.0492, 0.1904, 0.3452], ["H", "8f", 0.0376, 0.2618, 0.4209], ["H", "8f", 0.0546, 0.3652, 0.2947], ["H", "8f", 0.0633, 0.1831, 0.0213], ["H", "8f", 0.1204, 0.1878, 0.2306], ["H", "8f", 0.1301, 0.4921, 0.0688], ["H", "8f", 0.1867, 0.1201, 0.7781], ["H", "8f", 0.2426, 0.1239, 0.5823], ["Zn", "4e", 0, 0.9567, 0.25], ["C", "8f", 0.0884, 0.0227, 0.3745], ["C", "8f", 0.0906, 0.1687, 0.9695], ["C", "8f", 0.1228, 0.04, 0.3051], ["C", "8f", 0.1278, 0.3391, 0.9962], ["C", "8f", 0.1599, 0.1317, 0.8318], ["C", "8f", 0.1626, 0.3207, 0.9282], ["C", "8f", 0.2014, 0.4931, 0.4604], ["O", "8f", 0.2036, 0.3291, 0.5466], ["O", "8f", 0.2324, 0.5156, 0.3907], ["Cl", "8f", 0.0323, 0.3286, 0.6269]], "relaxed_in": "r²SCAN+rVV10", "starting_structure": "a measured one from the Crystallography Open Database"}, "values": {"refractive_index_at_long_wavelengths": 1.74, "electronic_permittivity": 3.04, "refractive_index_at_589_nm": 1.79, "refractive_index_at_589_nm_by_polarisation": {"at 20° from c": 1.74, "along b": 1.74, "at 12° from a": 1.89}, "birefringence_at_long_wavelengths": 0.133, "birefringence_at_589_nm": 0.15, "abbe_number": 22, "onset_of_direct_absorption_at_1_per_μm_eV": 4.63, "onset_above_band_gap_eV": 0.56, "onset_of_direct_absorption_at_10_per_μm_eV": 4.63, "direct_absorption_at_589_nm_per_μm": 0, "efficiency_of_an_ideal_solar_cell_0.5_μm_thick_by_direct_absorption_percent": 0.0}, "ground_state": {"method": "r²SCAN+rVV10", "program": "dft", "energy_above_hull_meV_per_atom": 160, "magnetic_order": "none"}, "notes_on_the_results": {"notes": ["Every transition is moved up by 0.78 eV, which makes the least direct gap 4.63 eV, as in HSE06. The band gap in HSE06 is 4.07 eV, and without phonons nothing is absorbed between the two.", "The transition across r²SCAN+rVV10's least direct gap, at Γ, is allowed: its Kane energy 2|p|²/m is 1.79 eV, as a mean over polarisations.", "Some polarisation reaches 1 per μm at 4.63 eV, and at 4.88 eV all of them do, a spread of 0.24 eV. The first polarisation lies at 21° from a and the last at 14° from c, 90° apart.", "Up to 12 eV, the mean ε₂, smoothed by 0.1 eV, has peaks of 4.4 at 4.8 eV, 4.1 at 6.2 eV and 1.7 at 8.1 eV."]}, "run_times": {"this_property": ["HSE06 single point with band energies (74 atoms, 10 k-points, bands at 7 k-points): 57 s on 32 vCPUs (Intel Xeon).", "r²SCAN+rVV10 single point with independent-particle optics (74 atoms, 36 k-points, 317 bands, k·p interpolation between the k-points): 2.0 min on 16 vCPUs (Intel Xeon).", "r²SCAN+rVV10 single point with independent-particle optics (74 atoms, 36 k-points, 1 k-point for the optics, 115 empty bands): 47 s on 16 vCPUs (Intel Xeon).", "Together these used 74 vCPU-minutes."]}}